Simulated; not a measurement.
{"formula": "Mn11Ta4O21", "space_group": "P-3c1", "property": "magnetic ordering temperature, exchange couplings and magnons", "method": {"name": "r²SCAN linear response, with a classical Monte Carlo", "program": "The DFT code and UppASD 6.0.2"}, "notes": ["These values belong to the calculated collinear order, which may well not be the real one, and another order would have others.", "The spins are turned slightly, with all the electrons free to relax, and the energy is mapped on E = −Σ J e·e over pairs of unit vectors, so a positive J favours parallel spins.", "The response leaves out the U with which the crystal was relaxed.", "The model leaves out anisotropy, which can hold a collinear order against a small gain.", "The Curie–Weiss temperature is much rougher than an ordering temperature, and can have the wrong sign where couplings compete.", "A coupling's neighbours are the number of such pairs that an atom of its first site has, on average.", "With the same couplings, quantum spins S would have mean-field and Curie–Weiss temperatures (S + 1)/S times as large as these classical ones.", "An element's sites are numbered as they come in the structure.", "The values leave out spin–orbit coupling.", "The remaining notes are on the crystal's structure and ground state.", "In our tests on oxides of divalent Mn or Ni, the gap in r²SCAN with a U was mostly too narrow, by up to 1.8 eV.", "r²SCAN+U can choose the wrong magnetic order, or give one to a crystal that really has none."], "values": {"neel_temperature_K": 113, "mean_field_temperature_K": 185, "curie_weiss_temperature_K": -292, "model_keeps_the_order": false, "magnon_bandwidth_meV": null, "mean_spins_with_what_they_induce_μB": {"Mn1": 4.95, "Mn2": 4.93, "Mn3": 4.96, "Mn4": 4.96, "Mn5": 4.96, "Mn6": 4.96}, "chief_couplings": [{"pair": "Mn1–Mn2", "distance_Å": 2.99, "neighbours": 2, "spins": "parallel", "J_meV": -10.7}, {"pair": "Mn4–Mn5", "distance_Å": 3.11, "neighbours": 1, "spins": "opposed", "J_meV": -5.4}, {"pair": "Mn1–Mn3", "distance_Å": 3.18, "neighbours": 6, "spins": "opposed", "J_meV": -8.5}, {"pair": "Mn4–Mn6", "distance_Å": 3.2, "neighbours": 3, "spins": "parallel", "J_meV": -5.2}, {"pair": "Mn3–Mn3", "distance_Å": 3.39, "neighbours": 3, "spins": "parallel", "J_meV": -0.36}, {"pair": "Mn2–Mn4", "distance_Å": 3.49, "neighbours": 3, "spins": "opposed", "J_meV": -13.2}, {"pair": "Mn5–Mn5", "distance_Å": 3.49, "neighbours": 3, "spins": "opposed", "J_meV": -11.5}, {"pair": "Mn5–Mn6", "distance_Å": 3.89, "neighbours": 3, "spins": "opposed", "J_meV": -5.6}, {"pair": "Mn2–Mn6", "distance_Å": 3.89, "neighbours": 3, "spins": "opposed", "J_meV": -7.1}, {"pair": "Mn2–Mn3", "distance_Å": 4.81, "neighbours": 3, "spins": "opposed", "J_meV": -4.8}]}, "structure": {"cell": {"a": 5.374, "c": 33.974}, "sites": [["Mn", "2b", 0, 0, 0], ["Mn", "4c", 0, 0, 0.088], ["Mn", "4d", "1/3", "2/3", 0.0201], ["Mn", "4d", "1/3", "2/3", 0.1348], ["Mn", "4d", "1/3", "2/3", 0.2264], ["Mn", "4d", "1/3", "2/3", 0.3427], ["Ta", "4c", 0, 0, 0.2051], ["Ta", "4d", "1/3", "2/3", 0.429], ["O", "6f", 0.2771, 0, 0.25], ["O", "12g", 0.0314, 0.3335, 0.6809], ["O", "12g", 0.0356, 0.3802, 0.3932], ["O", "12g", 0.0461, 0.351, 0.9634]], "relaxed_in": "r²SCAN+U (U = 1.7 eV on Mn)", "starting_structure": "a calculated one from the Materials Project"}, "ground_state": {"method": "r²SCAN+U", "program": "dft", "energy_above_hull_meV_per_atom": 12, "magnetic_order": "antiferromagnetic"}, "notes_on_the_results": {"notes": ["In this calculation it is an insulator. The moment on Ta1 (0.10 μB) counts as induced, and not as a spin. Induced moments are by Hirshfeld's partitioning.", "All of one atom's couplings add up to: Mn1 +39.2, Mn2 +76.4, Mn3 +41.2, Mn4 +26.1, Mn5 +53.9, Mn6 +13.3 meV. In such a sum each counts as positive where it favours this order. The model fades them out between 7 and 14 Å, and each sum is of the faded ones, though the chief couplings are given whole. Couplings that aren't listed change these sums markedly. In the model, parallel spins lie 59 meV per spin above this order, with the structure held.", "Cooling periodic samples in UppASD finds nothing that counts as another order, but minimising the model's energy in our own scripts finds a coplanar state, such as a spiral, 0.02 meV per spin below this order. That gain is 0.1% of that state's energy. In that state the Mn4–Mn6 pairs at 3.20 Å that are parallel in this order have a mean cosine of +0.74, and the Mn2–Mn6 pairs at 3.89 Å that are opposed in this order have a mean cosine of −0.86.", "In a classical Monte Carlo (UppASD) a sample that wasn't shaped for the lower state orders at 113 K, against 185 K in mean field. That state isn't the collinear order that was calculated, but is nearly level with it and has no net moment either, so those temperatures are taken for the crystal's. In one direction its order has next to no stiffness, since its layers or chains are hardly coupled or since couplings cancel, and a lone layer or chain of such spins never quite orders. So the Monte Carlo's figure is only an estimate: the temperature at which the order spreads across the finite sample that was simulated, or across one of its layers. Whether and where the real crystal orders would depend on its anisotropy and on quantum fluctuations, which are left out.", "The response is on a k-mesh of 36 points, with a smearing of 0.05 eV.", "For Cr, Mn, Fe and Ni, r²SCAN's couplings are usually too strong (judging by Alaei et al., arXiv:2504.15764). Classical spins order too low, which partly hides that in the temperature."]}, "run_times": {"this_property": ["r²SCAN single point (72 atoms, 25 k-points, spin-polarised, light settings): 18 s on 16 vCPUs (AMD EPYC).", "r²SCAN single point with exchange couplings (72 atoms, 36 k-points, spin-polarised): 23 min on 60 vCPUs (Intel Xeon).", "UppASD, classical Heisenberg Monte Carlo temperature scan with the model's ground state (22 spins and 3,168 couplings per cell, supercells of some thousands of spins): 12 min on 2 vCPUs (AMD EPYC).", "Together these used 24 vCPU-hours."]}}